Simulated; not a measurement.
{"formula": "Y2Pd3Ge4", "space_group": "Cmce", "property": "plasma frequency and Fermi velocity", "method": {"name": "r²SCAN", "program": "The DFT code and BoltzTraP2 26.3.1", "known_error": "In our tests on 28 metals, its plasma frequencies missed the measured ones by 13% in the median and were mostly too high, most of all in the magnets Fe and FeSn, at 1.7 and 2.6 times the measured."}, "notes": ["BoltzTraP2 interpolated the bands from 1994 irreducible k-points. The sums over the Fermi surface are at 300 K, without spin–orbit coupling. The plasma frequency is Drude's, unscreened. All electrons are taken to have one mean free path λ, which isn't calculated. Correlations that make electrons heavier are left out."], "structure": {"cell": {"a": 5.775, "b": 15.001, "c": 7.487}, "sites": [["Y", "8f", 0, 0.109, 0.4106], ["Pd", "4a", 0, 0, 0], ["Pd", "8e", 0.25, 0.275, 0.25], ["Ge", "8e", 0.25, 0.4425, 0.25], ["Ge", "8f", 0, 0.1808, 0.0289]], "relaxed_in": "r²SCAN", "starting_structure": "a calculated one from the Alexandria database"}, "values": {"plasma_frequency_eV": 3.4, "rms_fermi_velocity_1e5_m_per_s": 4.45, "resistivity_times_mean_free_path_1e-16_ohm_m2": 20.0, "lowest_plasma_frequency_eV": 3.17, "highest_plasma_frequency_eV": 3.57, "resistivity_times_mean_free_path_along_best_axis_1e-16_ohm_m2": 17.5, "resistivity_times_mean_free_path_along_worst_axis_1e-16_ohm_m2": 24.2}, "ground_state": {"method": "r²SCAN", "program": "dft", "energy_above_hull_meV_per_atom": 61, "magnetic_order": "none"}, "notes_on_the_results": {"notes": ["The plasma frequency is 3.57 eV along b, 3.44 along a and 3.17 along c, with a root mean square of 3.40. On their own k-mesh, these sums have 0.40 states per eV and atom at the Fermi level.", "The resistivity times λ is 17.5 × 10⁻¹⁶ Ω m² along b, 19.5 along a and 24.2 along c, with a harmonic mean of 20.0."]}, "run_times": {"this_property": ["r²SCAN single point with band energies, 11 runs (18 atoms, 160 k-points): from 10 s (bands at 50 k-points) to 1.8 min (bands at 320 k-points) on 16 vCPUs, summing to 11 min.", "BoltzTraP2, band interpolation and Boltzmann transport, 5 runs (18 atoms, 8 bands): from 3 s (50 irreducible k-points) to 20 s (1,994 irreducible k-points) on 4 vCPUs (Intel Xeon), summing to 37 s.", "Together these used 3.0 vCPU-hours."]}}